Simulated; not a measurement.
{"formula": "Cu2FeSbO6", "space_group": "P1", "property": "effective masses", "method": {"name": "r²SCAN+U without spin–orbit coupling or phonons, as the bare bands' conductivity masses, averaged over each edge's carriers at 300 K", "program": "The DFT code and BoltzTraP2 26.3.1"}, "notes": ["A carrier's mass is the harmonic mean over directions.", "The distance to the next band is the least at one k-point, among the states within 0.1 eV of the edge.", "The moments are held in their order, which a real crystal may have lost at 300 K. Another order, even of nearly the same energy, can halve or double a heavy mass.", "These masses can depend strongly on the U, and with the same U two codes differed by a quarter in one of our tests. Real carriers in such a crystal may hop as small polarons, which are left out.", "The remaining notes are on the crystal's structure and ground state.", "r²SCAN binds monovalent Cu in oxides too weakly against divalent Cu and the metal, by about 0.1 eV for each Cu atom in our test against measurement. So it makes Cu₂O unstable against CuO and Cu, though the real one is stable.", "r²SCAN+U can choose the wrong magnetic order, or give one to a crystal that really has none."], "caution": "Some of these results are doubtful; see the notes after them.", "structure": {"cell": {"a": 5.097, "b": 5.168, "c": 5.404, "alpha": 88.09, "beta": 62.31, "gamma": 60.48}, "sites": [["Cu", "1a", 0, 0, 0], ["Cu", "1a", 0.0161, 0.4887, 0.481], ["Fe", "1a", 0.5815, 0.2097, 0.6137], ["Sb", "1a", 0.605, 0.6977, 0.0927], ["O", "1a", 0.0987, 0.5807, 0.788], ["O", "1a", 0.116, 0.7985, 0.2981], ["O", "1a", 0.4602, 0.9393, 0.8294], ["O", "1a", 0.5337, 0.0653, 0.2826], ["O", "1a", 0.7669, 0.4369, 0.3246], ["O", "1a", 0.7759, 0.3124, 0.8121]], "relaxed_in": "r²SCAN+U (U = 2.5 eV on Fe)", "starting_structure": "a calculated one from the Alexandria database"}, "values": {"electron_mass_mₑ": 14, "electron_masses_by_direction_mₑ": {"at 7° from [111]": 7.2, "at 22° from [01−1]": 22, "at 28° from [10−1]": 28}, "electron_density_of_states_mass_mₑ": 14, "effective_density_of_conduction_states_at_300_K_per_cm3": 1.3e+21, "distance_to_the_next_conduction_band_of_its_spin_eV": 0.08, "hole_mass_mₑ": 4.8, "hole_masses_by_direction_mₑ": {"at 19° from [011]": 2.2, "at 27° from [1−10]": 8.9, "at 15° from [11−1]": 17}, "hole_density_of_states_mass_mₑ": 5.3, "effective_density_of_valence_states_at_300_K_per_cm3": 3e+20, "distance_to_the_next_valence_band_of_its_spin_eV": 0.15}, "ground_state": {"method": "r²SCAN+U", "program": "dft", "energy_above_hull_meV_per_atom": 88, "magnetic_order": "antiferromagnetic"}, "notes_on_the_results": {"notes": ["The gap of these bands, 0.79 eV, is well under HSE06's, 3.02, but HSE06 can overstate the gaps of such compounds, so either may be the nearer.", "The magnetic cell is twice as large as the crystal's primitive cell. That folds the bands, so the next band can be the same one, brought from another wavevector.", "The remaining notes are on the crystal's structure and ground state.", "The crystal's relaxation began in space group R3 with 10 atoms in the primitive cell, and didn't keep that symmetry.", "Against the structure on which the magnetic orders were first compared, the lowest one's relaxation strains the crystal by up to 3.8% and shifts atoms by up to 0.14 Å.", "The crystal has moments on Cu, which has no U, and in our tests on such compounds the gap in r²SCAN+U was typically a third of HSE06's."], "on_the_method": {"known_error": "We have no test on magnets or on bands as narrow as its electrons' and holes', whose masses depend strongly on the functional and the U, and whose real carriers often hop as small polarons."}}, "run_times": {"this_property": ["r²SCAN+U single point with band energies, 6 runs (20 atoms, 216 k-points, spin-polarised): from 38 s (bands at 1 k-point) to 1.9 min (bands at 320 k-points) on 16 vCPUs (AMD EPYC), summing to 7.3 min.", "BoltzTraP2, band interpolation and Boltzmann transport (20 atoms, 10 bands, 394 irreducible k-points): 10 s on 4 vCPUs (AMD EPYC).", "Together these used 2.0 vCPU-hours."]}}